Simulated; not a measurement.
{"formula": "La4InSb2", "space_group": "I-42d", "property": "magnetic ground state among collinear orders", "method": {"name": "r²SCAN+rVV10", "program": "dft", "known_error": "On metals with no moment on V to Ni or in an f shell in our tests, it told rightly whether a magnet has a net moment or is an antiferromagnet in 4 of 7, gave moments to 7 of 18 that have no magnetic order, and made weak magnets' moments several times too large. Its competing phases and elements may have used any of our builds. Put on one zero, their energies agreed within 0.13 meV per atom in nine of ten, but about one magnetic run in fifty ended in another state."}, "notes": ["The moments are spins alone, and a site's is that within a sphere whose radius is about 0.4 of its atom's shortest bond.", "The values with spin–orbit coupling rest on a further run, with no atom moved and the spins started along c. All the others leave it out.", "The polarisation is averaged over about 0.1 eV."], "caution": "Some of these results are doubtful; see the notes after them.", "values": {"magnetic_order": "ferromagnetic", "kind_of_order_is_decided_in_this_method": false, "net_moment_μB_per_formula_unit": 0.6, "magnetisation_T": 0.031, "site_moments_μB": {"La": 0.07}, "spin_polarisation_at_fermi_level_percent": 10, "with_spin_orbit": {"net_spin_moment_μB_per_formula_unit": 0.63}, "without_it_on_the_same_k_points": {"net_spin_moment_μB_per_formula_unit": 0.61}, "list_of_orders": [{"order": "parallel spins", "energy_meV_per_magnetic_atom": 0}, {"order": "no moments", "energy_meV_per_magnetic_atom": 1.5}]}, "structure": {"cell": {"a": 9.695, "c": 9.803}, "sites": [["La", "16e", 0.0702, 0.1792, 0.304], ["In", "4a", 0, 0, 0], ["Sb", "8d", 0.3761, 0.25, 0.125]], "relaxed_in": "r²SCAN+rVV10", "starting_structure": "a calculated one, made by putting other elements into a structure from the Materials Project or the Crystallography Open Database and relaxing it with the learned potential PET-OMat"}, "ground_state": {"method": "r²SCAN+rVV10", "program": "dft", "energy_above_hull_meV_per_atom": 21}, "notes_on_the_results": {"notes": ["By their coarse meshes of k-points, the list's energies can be several meV off.", "The magnetic order is undecided, since the lowest states are too close to rank with confidence. One of them has no moments, and the values are for another. DFT often gives a metal weak moments that the real one lacks, so this one's may not be real.", "This is the lowest state found from seven collinear starts. The list's distances and energies, per La, are from rougher runs with fewer k-points, on the structure relaxed from parallel spins. With the full k-points, and relaxed only where that promised a gain, the best other state lies 1.2 meV per La higher."]}}